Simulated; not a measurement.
{"material": "Fm-3m NdSe(100) on I4/m Hf₅Te₄(110)", "family": "joints between two conductors", "design": {"substrate": "Hf5Te4", "film": "NdSe", "fit": 1}, "method": "One abrupt interface between two stoichiometric slabs in vacuum, at 0 K, with the film strained to the substrate. Indices are on the axes of each space group's standard setting. Each crystal was relaxed beforehand in r²SCAN+rVV10 in VASP. The learned potential PET-MAD ranked its faces and endings, and with D3 chose the arrangement, and but for magnetic metals and some other magnets set the film's thinning and inner displacements and each slab's far face, which DFT holds as they are. r²SCAN+rVV10 in our DFT code (PAW, 480 eV, dipole correction) relaxed up to 6 Å on each side of the interface, and the same atoms of each slab alone, for up to three pairs of endings. The values are those of the pair with the highest work of separation less the cost of its two cuts, which is the potential's less what the bare slabs gain in DFT.", "check_against_measurements": {"summary": "The works were compared with published values for 30 pairs. The 6 pairs of solid elements, whose values rest on estimated surface energies, were 0.27 J/m² off (root mean square), but the 24 of a metal on a carbide, nitride or boride, mostly measured as liquid drops and then raised by 28% (the median by which the solid metals' calculated surface energies exceed their liquids' measured surface tensions), were 1.3 J/m² too high on average, and their differences hardly beat predicting none (1.15 against 1.26 J/m²). The work functions of 41 faces, nearly all of elements, were 0.31 eV off, and 0.11 eV too low on average. Works between other compounds, and the distance, are unchecked. About a fifth of the library was added after this comparison: most of its magnets, ordered alloys and semimetals, every crystal of over 24 atoms, and those with Pr, Nd or a noble gas.", "properties": {"work of separation": {"bar": "missed, with an error in a change of 1.18 J/m², against a bar of 0.45 and 1.44 for predicting no change", "least_change_taken_as_resolved": "1.45 J/m²"}, "contact potential": {"bar": "missed, with an error in a change of 0.41 eV, against a bar of 0.30 and 0.82 for predicting no change", "least_change_taken_as_resolved": "0.45 eV"}}}, "warnings": ["The 4f electrons of Nd are held in the core, as for a trivalent atom, by pslibrary's PAW files with an added f projector that was set by agreement with VASP.", "Nothing tests how far the two crystals would react in time, or whether this interface could be grown. Other faces, endings or oxygen contents can give very different values."], "substrate": {"formula": "Hf5Te4", "space_group": "I4/m", "lattice_lengths_A": [10.664, 10.664, 3.773], "face": "(110)", "cells_in_the_ending": 1, "outer_planes_before_relaxing": "HfTe, Te at 0.8 Å, Hf at 2.1 Å, Hf at 2.5 Å", "on_the_relaxed_bare_face": "each element's outermost atom lies at a depth of 0.0 Å for Te and 0.4 Å for Hf", "bare_work_function_eV": 3.51}, "film": {"formula": "NdSe", "space_group": "Fm-3m", "lattice_lengths_A": [5.956, 5.956, 5.956], "face": "(100)", "cells_in_the_ending": 1, "outer_planes_before_relaxing": "NdSe, NdSe at 3.0 Å", "on_the_relaxed_bare_face": "each element's outermost atom lies at a depth of 0.0 Å for Se and 0.4 Å for Nd", "note": "The lattice lengths are the unstrained crystal's, and the bare levels the strained film's.", "bare_work_function_eV": 2.49}, "fit": "8 cells of NdSe(100) on 5 of Hf₅Te₄(110), with [01-3] along [1-13], in 142.3 Å² and 154 atoms; the film is strained by +0.2% and +0.1% in the plane and +0.2% along its normal", "values": {"work_of_separation_J_per_m2": 0.88, "shortest_distance_across_A": 3.01, "contact_potential_eV": -1.02}, "standard_errors": {}, "definitions": {"work_of_separation_J_per_m2": "The energy to part the interface into two relaxed slabs, with the film still strained.", "shortest_distance_across_A": "The shortest distance between an atom of the substrate and one of the film.", "contact_potential_eV": "The film's work function less the substrate's, on the bare faces that join."}, "search": ["the learned potential PET-MAD, with D3's dispersion, relaxed 32 placings, and has a work of separation of 0.94 J/m² for this one", "Hf₅Te₄ ends, before relaxing and in one cell of its face, in HfTe, Te at 0.8 Å, Hf at 2.1 Å, Hf at 2.5 Å", "NdSe ends, before relaxing and in one cell of its face, in NdSe, NdSe at 3.0 Å", "the potential has no spin, and was given La in place of Nd"], "other_endings": [], "bonding": "shortest distance across 3.01 Å (Se–Hf, the film's atom first); contacts within 1.17 times their covalent radii and 0.7 Å of both atoms' shortest: Se–Hf 2.8 per nm² at 3.01–3.20 Å, Nd–Te 7.7 per nm² at 3.04–3.77 Å, Nd–Hf 4.9 per nm² at 3.24–3.74 Å", "structure": {"cell_A": [[5.66, 7.541, 0.0], [-13.207, 7.541, 0.0], [0.0, 0.0, 38.4]], "symbols": "Te Hf Te Hf Hf Hf Te Hf Te Te Hf Te Hf Hf Hf Te Hf Te Te Hf Te Hf Hf Hf Te Hf Te Te Hf Te Hf Hf Hf Te Hf Te Te Hf Te Hf Hf Hf Te Hf Te Te Hf Te Hf Hf Hf Te Hf Te Te Hf Te Hf Hf Hf Te Hf Te Te Hf Te Hf Hf Hf Te Hf Te Te Hf Te Hf Hf Hf Te Hf Te Te Hf Te Hf Hf Hf Te Hf Te Nd Se Nd Se Nd Se Nd Se Nd Se Nd Se Nd Se Nd Se Nd Se Nd Se Nd Se Nd Se Nd Se Nd Se Nd Se Nd Se Nd Se Nd Se Nd Se Nd Se Nd Se Nd Se Nd Se Nd Se Nd Se Nd Se Nd Se Nd Se Nd Se Nd Se Nd Se Nd Se", "substrate_atoms": 90, "positions_from_the_learned_potential_A": [[-7.55, 13.38, 6.82], [-7.55, 7.97, 7.24], [-5.66, 10.1, 7.54], [-5.66, 12.63, 8.93], [-9.44, 7.53, 9.43], [-7.55, 9.97, 9.79], [-7.55, 12.54, 11.15], [-11.32, 7.1, 11.81], [-5.66, 9.3, 11.92], [-5.66, 13.32, 14.39], [-5.66, 7.98, 14.5], [-7.54, 10.1, 15.02], [-7.53, 12.65, 16.47], [-7.48, 7.56, 16.86], [-5.71, 10.08, 17.25], [-5.7, 12.59, 18.77], [-7.42, 14.83, 19.34], [-7.51, 9.27, 19.38], [-9.43, 5.84, 6.82], [-3.78, 7.97, 7.24], [-1.89, 10.1, 7.54], [-7.55, 5.09, 8.93], [-5.66, 7.53, 9.43], [-3.77, 9.97, 9.79], [-3.77, 12.54, 11.15], [-7.55, 7.1, 11.81], [-1.89, 9.3, 11.92], [-7.55, 5.78, 14.39], [-1.89, 7.98, 14.5], [-3.76, 10.08, 15.14], [-3.81, 12.68, 16.48], [-3.82, 7.51, 16.94], [-1.89, 9.89, 17.35], [-7.6, 4.89, 18.67], [-9.4, 7.13, 18.94], [-3.98, 9.33, 19.36], [-5.66, 5.84, 6.82], [-0.0, 7.97, 7.24], [-3.77, 2.56, 7.54], [-3.77, 5.09, 8.93], [-1.89, 7.53, 9.43], [0.0, 9.97, 9.79], [-5.66, 5.0, 11.15], [-3.77, 7.1, 11.81], [1.89, 9.3, 11.92], [-3.77, 5.78, 14.39], [1.89, 7.98, 14.5], [-0.01, 10.07, 15.13], [-5.64, 5.07, 16.52], [-0.01, 7.52, 16.91], [-3.81, 2.42, 17.33], [-3.82, 4.92, 18.82], [-5.79, 6.97, 19.33], [0.01, 9.12, 19.43], [1.89, 5.84, 6.82], [-11.32, 7.97, 7.24], [-9.43, 10.1, 7.54], [3.77, 5.09, 8.93], [-7.55, 15.07, 9.43], [-11.32, 9.97, 9.79], [1.89, 5.0, 11.15], [3.77, 7.1, 11.81], [-9.43, 9.3, 11.92], [3.77, 5.78, 14.39], [-9.43, 7.98, 14.5], [1.89, 2.58, 15.12], [1.9, 5.16, 16.58], [-11.36, 7.59, 16.86], [-9.34, 10.06, 17.26], [-9.27, 12.58, 18.77], [2.09, 7.09, 19.33], [-11.17, 9.42, 19.35], [-1.89, 5.84, 6.82], [3.77, 7.97, 7.24], [-0.0, 2.56, 7.54], [-0.0, 5.09, 8.93], [1.88, 7.53, 9.43], [-1.89, 2.43, 9.79], [-1.89, 5.0, 11.15], [0.0, 7.1, 11.81], [-0.0, 1.76, 11.92], [0.0, 5.78, 14.39], [-0.0, 0.44, 14.5], [-1.89, 2.55, 15.16], [-1.89, 5.13, 16.57], [3.82, 7.56, 16.94], [0.02, 2.56, 17.34], [-0.01, 5.12, 18.86], [-2.12, 7.16, 19.33], [-1.86, 1.85, 19.37], [-1.05, 4.2, 31.26], [-2.0, 1.37, 31.58], [-2.0, 1.37, 28.39], [-1.05, 4.2, 28.35], [-1.06, 4.2, 25.38], [-2.01, 1.36, 25.39], [-2.05, 1.31, 22.4], [-1.08, 4.17, 22.37], [-2.94, 7.97, 31.26], [-3.88, 5.14, 31.58], [-3.88, 5.14, 28.39], [-2.94, 7.97, 28.35], [-2.92, 7.98, 25.34], [-3.89, 5.17, 25.27], [-3.85, 5.2, 22.14], [-2.83, 7.99, 22.3], [0.83, 9.85, 31.26], [-0.11, 7.03, 31.58], [-0.11, 7.02, 28.39], [0.83, 9.85, 28.35], [0.82, 9.87, 25.42], [-0.1, 7.03, 25.28], [-0.06, 7.03, 22.16], [0.82, 9.97, 22.51], [-8.6, 9.85, 31.26], [-9.54, 7.03, 31.58], [-9.54, 7.02, 28.39], [-8.6, 9.85, 28.35], [-8.61, 9.84, 25.42], [-9.54, 7.02, 25.21], [-9.59, 7.06, 22.09], [-8.68, 9.84, 22.5], [-4.83, 11.74, 31.26], [-5.77, 8.91, 31.58], [-5.77, 8.91, 28.39], [-4.83, 11.74, 28.35], [-4.82, 11.74, 25.34], [-5.76, 8.91, 25.29], [-5.71, 8.98, 22.23], [-4.76, 11.77, 22.32], [-6.71, 6.08, 31.26], [-2.0, 10.8, 31.58], [-2.0, 10.79, 28.39], [-6.71, 6.08, 28.35], [-6.71, 6.1, 25.29], [-2.0, 10.82, 25.19], [-1.95, 10.78, 21.58], [-6.67, 6.14, 22.09], [2.72, 6.08, 31.26], [1.78, 3.26, 31.58], [1.78, 3.25, 28.39], [2.72, 6.08, 28.35], [2.71, 6.06, 25.31], [1.76, 3.23, 25.3], [1.69, 3.22, 22.27], [2.69, 6.03, 22.14], [-12.37, 7.97, 31.26], [-7.66, 12.68, 31.58], [-7.66, 12.68, 28.39], [-12.37, 7.97, 28.35], [-12.39, 7.94, 25.32], [-7.66, 12.66, 25.19], [-7.68, 12.54, 21.91], [-12.49, 7.83, 22.22]], "relaxed_positions_A": [[-7.55, 13.38, 6.82], [-7.55, 7.97, 7.24], [-5.66, 10.1, 7.54], [-5.66, 12.63, 8.93], [-9.44, 7.53, 9.43], [-7.55, 9.97, 9.79], [-7.55, 12.54, 11.15], [-11.32, 7.1, 11.81], [-5.66, 9.3, 11.92], [-5.66, 13.32, 14.39], [-5.66, 7.98, 14.5], [-7.55, 10.09, 15.05], [-7.55, 12.62, 16.46], [-7.49, 7.54, 16.87], [-5.7, 10.05, 17.24], [-5.7, 12.56, 18.67], [-7.36, 14.76, 19.38], [-7.52, 9.23, 19.37], [-9.43, 5.84, 6.82], [-3.78, 7.97, 7.24], [-1.89, 10.1, 7.54], [-7.55, 5.09, 8.93], [-5.66, 7.53, 9.43], [-3.77, 9.97, 9.79], [-3.77, 12.54, 11.15], [-7.55, 7.1, 11.81], [-1.89, 9.3, 11.92], [-7.55, 5.78, 14.39], [-1.89, 7.98, 14.5], [-3.76, 10.07, 15.13], [-3.77, 12.64, 16.48], [-3.81, 7.5, 16.95], [-1.89, 9.94, 17.33], [-7.61, 4.91, 18.71], [-9.47, 7.12, 18.98], [-3.96, 9.36, 19.39], [-5.66, 5.84, 6.82], [-0.0, 7.97, 7.24], [-3.77, 2.56, 7.54], [-3.77, 5.09, 8.93], [-1.89, 7.53, 9.43], [0.0, 9.97, 9.79], [-5.66, 5.0, 11.15], [-3.77, 7.1, 11.81], [1.89, 9.3, 11.92], [-3.77, 5.78, 14.39], [1.89, 7.98, 14.5], [-0.01, 10.06, 15.13], [-5.67, 5.05, 16.53], [-0.02, 7.52, 16.93], [-3.82, 2.41, 17.33], [-3.82, 4.89, 18.79], [-5.74, 6.97, 19.35], [-0.01, 9.1, 19.45], [1.89, 5.84, 6.82], [-11.32, 7.97, 7.24], [-9.43, 10.1, 7.54], [3.77, 5.09, 8.93], [-7.55, 15.07, 9.43], [-11.32, 9.97, 9.79], [1.89, 5.0, 11.15], [3.77, 7.1, 11.81], [-9.43, 9.3, 11.92], [3.77, 5.78, 14.39], [-9.43, 7.98, 14.5], [1.89, 2.58, 15.14], [1.9, 5.15, 16.59], [-11.37, 7.6, 16.88], [-9.36, 10.07, 17.27], [-9.26, 12.56, 18.78], [2.1, 7.07, 19.39], [-11.2, 9.46, 19.37], [-1.89, 5.84, 6.82], [3.77, 7.97, 7.24], [-0.0, 2.56, 7.54], [0.0, 5.09, 8.93], [1.88, 7.53, 9.43], [-1.89, 2.43, 9.79], [-1.89, 5.0, 11.15], [0.0, 7.1, 11.81], [0.0, 1.76, 11.92], [0.0, 5.78, 14.39], [0.0, 0.44, 14.5], [-1.89, 2.54, 15.18], [-1.88, 5.12, 16.57], [3.84, 7.55, 16.96], [0.02, 2.6, 17.34], [-0.02, 5.16, 18.86], [-2.17, 7.13, 19.37], [-1.84, 1.83, 19.39], [-1.04, 4.24, 31.14], [-1.98, 1.41, 31.46], [-1.98, 1.41, 28.27], [-1.04, 4.24, 28.22], [-1.06, 4.23, 25.31], [-1.99, 1.4, 25.32], [-2.05, 1.32, 22.38], [-1.04, 4.19, 22.37], [-2.93, 8.01, 31.14], [-3.87, 5.18, 31.46], [-3.87, 5.18, 28.27], [-2.93, 8.01, 28.22], [-2.89, 8.0, 25.31], [-3.87, 5.19, 25.2], [-3.83, 5.26, 22.07], [-2.84, 8.04, 22.37], [0.85, 9.89, 31.14], [-0.1, 7.07, 31.46], [-0.1, 7.06, 28.27], [0.85, 9.89, 28.22], [0.83, 9.91, 25.36], [-0.09, 7.06, 25.21], [-0.08, 7.07, 22.1], [0.85, 10.01, 22.5], [-8.59, 9.89, 31.14], [-9.53, 7.07, 31.46], [-9.53, 7.06, 28.27], [-8.59, 9.89, 28.22], [-8.58, 9.88, 25.37], [-9.53, 7.05, 25.22], [-9.57, 7.1, 22.22], [-8.63, 9.9, 22.48], [-4.81, 11.78, 31.14], [-5.76, 8.95, 31.46], [-5.76, 8.95, 28.27], [-4.81, 11.78, 28.22], [-4.81, 11.76, 25.3], [-5.75, 8.94, 25.2], [-5.7, 9.02, 22.15], [-4.77, 11.82, 22.34], [-6.7, 6.12, 31.14], [-1.98, 10.84, 31.46], [-1.98, 10.83, 28.27], [-6.7, 6.12, 28.22], [-6.68, 6.12, 25.23], [-1.99, 10.85, 25.14], [-1.96, 10.78, 21.61], [-6.66, 6.16, 22.15], [2.73, 6.12, 31.14], [1.79, 3.3, 31.46], [1.79, 3.29, 28.27], [2.73, 6.12, 28.22], [2.71, 6.11, 25.22], [1.78, 3.27, 25.26], [1.73, 3.24, 22.31], [2.66, 6.06, 22.17], [-12.36, 8.01, 31.14], [-7.64, 12.72, 31.46], [-7.64, 12.72, 28.27], [-12.36, 8.01, 28.22], [-12.38, 7.97, 25.26], [-7.65, 12.7, 25.19], [-7.72, 12.67, 22.1], [-12.46, 7.92, 22.28]], "largest_force_eV_per_A": 0.068}, "run_times": ["structure search with the learned potential PET-MAD and D3 (154 atoms): 185 s on 16 vCPUs (AMD EPYC).", "r²SCAN+rVV10 relaxation of a slab in our DFT code, 3 runs (64 to 154 atoms): 107 to 1,209 s each on 16 vCPUs (AMD EPYC, Intel Xeon).", "r²SCAN+rVV10 single point of a slab in our DFT code, 3 runs (64 to 154 atoms): 69 to 612 s each on 16 vCPUs (AMD EPYC, Intel Xeon)."]}